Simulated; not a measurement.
{"material": "amorphous Zr₀.₆Lu₀.₄O₁.₅₄N₀.₁₇ on 4H-SiC", "family": "amorphous insulators on GaN and silicon carbide", "design": {"channel": "4H-SiC", "host": "Zr", "guest": "Lu", "share": 0.4, "nitrogen": 0.1}, "what": "one periodic stack of amorphous Zr₀.₆Lu₀.₄O₁.₅₄N₀.₁₇ and 4H-SiC(0001), with two interfaces", "formula": "Lu14Zr21C120H24N8O63Si120", "method": "Quenched from the melt with the learned potential PET-MAD, and partly relaxed in r²SCAN with the channel's inner planes held. The barriers use this stack's line-up, HSE06 edges for the channel, and dielectric-dependent PBE0 edges for the vibrating glass. The channel is two mirrored halves, whose backs are capped with hydrogen and face each other across a gap.", "check_against_measurements": {"summary": "Barriers for holes were compared with 18 photoemission values from three groups, mostly of simple oxides on GaN. A change of insulator within one group's values was 0.63 eV off, against 1.03 eV for predicting no change, but among the metal oxides alone it was hardly better than predicting no change. Barriers for electrons failed the same check (1.6 eV off, no better than no change), and oxynitrides, the interface's own dipole and the other properties are unchecked.", "properties": {"barrier for holes": {"bar": "missed, with an error in a change of 0.63 eV, where 0.5 was allowed and predicting no change gives 1.03", "least_change_taken_as_resolved": "0.65 eV"}}, "failed": {"barrier for electrons": "an error in a change of 1.63 eV, against a bar of 0.50 and 1.60 for predicting no change"}}, "known_limit": "Against 12 measured cases on GaN and SiC, ten of this method's conduction edges were within about 0.8 eV, as often high as low. MgO's was about 3 eV too low, and that of an oxide of Al and Ti 1.5 eV too high. So a change in the barrier for electrons between insulators was no better than predicting none.", "caveats": ["By our own rule, a cell is partly crystallised if its cations' strongest Bragg peak is over half a perfect crystal's. Glassy ones have 0.15 to 0.4 of it, and some lie between.", "The hybrid's gaps of these glasses can miss those of real films by about 2 eV either way. Silica's is 9.9 eV against a measured 8.9 (Afanas'ev and Stesmans, 2000), and MgO's barriers on GaN are 2.3 eV for holes and 0.1 for electrons, against a measured 1.2 and 2.8 (Supardan and colleagues, 2019)."], "quench_ps": 13.8, "partly_crystallised": false, "strongest_bragg_peak_of_the_cations": 0.426, "barriers_ev": {"electrons": -0.089, "holes": 1.908}, "r2scan_gap_at_one_k_point_ev": 2.179, "largest_force_left_ev_angstrom": 0.067, "structure_from_learned_potential": {"lattice_angstrom": [[9.228, 5.328, 0.0], [-9.228, 5.328, 0.0], [0.0, 0.0, 44.027]], "sites_fractional": [["Si", 0.0038, 0.4998, 0.6213], ["Si", 0.1677, 0.8326, 0.6226], ["Si", 0.0009, 0.9985, 0.6202], ["Si", 0.1656, 0.331, 0.6241], ["Si", 0.3351, 0.6677, 0.623], ["Si", 0.3391, 0.1659, 0.6223], ["Si", 0.4989, 0.4984, 0.6242], ["Si", 0.667, 0.8394, 0.6247], ["Si", 0.4993, 0.9994, 0.6217], ["Si", 0.6722, 0.3386, 0.6204], ["Si", 0.838, 0.6683, 0.6214], ["Si", 0.8331, 0.1677, 0.6221], ["C", 0.1688, 0.6668, 0.6082], ["C", 0.3338, 0.9992, 0.6079], ["C", 0.171, 0.1675, 0.6087], ["C", 0.3328, 0.4991, 0.6093], ["C", 0.4998, 0.8337, 0.6083], ["C", 0.5027, 0.3348, 0.6081], ["C", 0.6682, 0.6683, 0.61], ["C", 0.8343, 0.0017, 0.608], ["C", 0.6665, 0.1676, 0.6081], ["C", 0.8383, 0.5027, 0.6074], ["C", 0.0018, 0.8327, 0.6073], ["C", 0.0013, 0.3327, 0.6081], ["Si", 0.1673, 0.6667, 0.5653], ["Si", 0.3332, 0.9998, 0.5651], ["Si", 0.1678, 0.1674, 0.5655], ["Si", 0.3331, 0.4998, 0.566], ["Si", 0.4999, 0.8331, 0.5655], ["Si", 0.5001, 0.3337, 0.5652], ["Si", 0.6666, 0.6672, 0.5662], ["Si", 0.833, 0.0, 0.5653], ["Si", 0.6665, 0.1665, 0.565], ["Si", 0.8342, 0.5007, 0.5647], ["Si", 0.0001, 0.833, 0.5648], ["Si", 0.0006, 0.3332, 0.5653], ["C", 0.1667, 0.5, 0.5511], ["C", 0.3333, 0.8333, 0.5511], ["C", 0.1667, 1.0, 0.5511], ["C", 0.3333, 0.3333, 0.5511], ["C", 0.5, 0.6667, 0.5511], ["C", 0.5, 0.1667, 0.5511], ["C", 0.6667, 0.5, 0.5511], ["C", 0.8333, 0.8333, 0.5511], ["C", 0.6667, 1.0, 0.5511], ["C", 0.8333, 0.3333, 0.5511], ["C", 0.0, 0.6667, 0.5511], ["C", 0.0, 0.1667, 0.5511], ["Si", 0.1667, 0.5, 0.5081], ["Si", 0.3333, 0.8333, 0.5081], ["Si", 0.1667, 1.0, 0.5081], ["Si", 0.3333, 0.3333, 0.5081], ["Si", 0.5, 0.6667, 0.5081], ["Si", 0.5, 0.1667, 0.5081], ["Si", 0.6667, 0.5, 0.5081], ["Si", 0.8333, 0.8333, 0.5081], ["Si", 0.6667, 1.0, 0.5081], ["Si", 0.8333, 0.3333, 0.5081], ["Si", 0.0, 0.6667, 0.5081], ["Si", 0.0, 0.1667, 0.5081], ["C", 0.1667, 0.6667, 0.4937], ["C", 0.3333, 0.0, 0.4937], ["C", 0.1667, 0.1667, 0.4937], ["C", 0.3333, 0.5, 0.4937], ["C", 0.5, 0.8333, 0.4937], ["C", 0.5, 0.3333, 0.4937], ["C", 0.6667, 0.6667, 0.4937], ["C", 0.8333, 0.0, 0.4937], ["C", 0.6667, 0.1667, 0.4937], ["C", 0.8333, 0.5, 0.4937], ["C", 0.0, 0.8333, 0.4937], ["C", 0.0, 0.3333, 0.4937], ["Si", 0.1667, 0.6667, 0.4509], ["Si", 0.3333, 0.0, 0.4509], ["Si", 0.1667, 0.1667, 0.4509], ["Si", 0.3333, 0.5, 0.4509], ["Si", 0.5, 0.8333, 0.4509], ["Si", 0.5, 0.3333, 0.4509], ["Si", 0.6667, 0.6667, 0.4509], ["Si", 0.8333, 0.0, 0.4509], ["Si", 0.6667, 0.1667, 0.4509], ["Si", 0.8333, 0.5, 0.4509], ["Si", 0.0, 0.8333, 0.4509], ["Si", 0.0, 0.3333, 0.4509], ["C", 1.0, 0.5, 0.4367], ["C", 0.1667, 0.8333, 0.4367], ["C", 0.0, 0.0, 0.4367], ["C", 0.1667, 0.3333, 0.4367], ["C", 0.3333, 0.6667, 0.4367], ["C", 0.3333, 0.1667, 0.4367], ["C", 0.5, 0.5, 0.4367], ["C", 0.6667, 0.8333, 0.4367], ["C", 0.5, 1.0, 0.4367], ["C", 0.6667, 0.3333, 0.4367], ["C", 0.8333, 0.6667, 0.4367], ["C", 0.8333, 0.1667, 0.4367], ["Si", 1.0, 0.5, 0.3937], ["Si", 0.1667, 0.8333, 0.3937], ["Si", 0.0, 0.0, 0.3937], ["Si", 0.1667, 0.3333, 0.3937], ["Si", 0.3333, 0.6667, 0.3937], ["Si", 0.3333, 0.1667, 0.3937], ["Si", 0.5, 0.5, 0.3937], ["Si", 0.6667, 0.8333, 0.3937], ["Si", 0.5, 1.0, 0.3937], ["Si", 0.6667, 0.3333, 0.3937], ["Si", 0.8333, 0.6667, 0.3937], ["Si", 0.8333, 0.1667, 0.3937], ["C", 0.1667, 0.6667, 0.3794], ["C", 0.3333, 0.0, 0.3794], ["C", 0.1667, 0.1667, 0.3794], ["C", 0.3333, 0.5, 0.3794], ["C", 0.5, 0.8333, 0.3794], ["C", 0.5, 0.3333, 0.3794], ["C", 0.6667, 0.6667, 0.3794], ["C", 0.8333, 0.0, 0.3794], ["C", 0.6667, 0.1667, 0.3794], ["C", 0.8333, 0.5, 0.3794], ["C", 0.0, 0.8333, 0.3794], ["C", 0.0, 0.3333, 0.3794], ["H", 0.1667, 0.6667, 0.3551], ["H", 0.3333, 0.0, 0.3551], ["H", 0.1667, 0.1667, 0.3551], ["H", 0.3333, 0.5, 0.3551], ["H", 0.5, 0.8333, 0.3551], ["H", 0.5, 0.3333, 0.3551], ["H", 0.6667, 0.6667, 0.3551], ["H", 0.8333, 0.0, 0.3551], ["H", 0.6667, 0.1667, 0.3551], ["H", 0.8333, 0.5, 0.3551], ["H", 0.0, 0.8333, 0.3551], ["H", 0.0, 0.3333, 0.3551], ["Si", 0.9958, 0.5004, 0.9996], ["Si", 0.1613, 0.83, 0.9999], ["Si", 0.0027, 0.0004, 0.0002], ["Si", 0.1619, 0.3328, 0.0012], ["Si", 0.3336, 0.6656, 0.9994], ["Si", 0.3308, 0.1665, 0.0008], ["Si", 0.4948, 0.4968, 0.9992], ["Si", 0.6681, 0.8346, 0.9969], ["Si", 0.4946, 0.996, 0.9996], ["Si", 0.6664, 0.3315, 0.9997], ["Si", 0.8279, 0.6656, 0.0011], ["Si", 0.8329, 0.1644, 0.0003], ["C", 0.1655, 0.6651, 0.0135], ["C", 0.3288, 0.9978, 0.0139], ["C", 0.1666, 0.1681, 0.0151], ["C", 0.3309, 0.4993, 0.0143], ["C", 0.4995, 0.8326, 0.0134], ["C", 0.4996, 0.3327, 0.0138], ["C", 0.6609, 0.6648, 0.0136], ["C", 0.8339, 0.9991, 0.014], ["C", 0.6638, 0.1631, 0.0136], ["C", 0.8304, 0.4988, 0.0145], ["C", 0.9977, 0.8314, 0.0146], ["C", 0.9961, 0.3342, 0.0143], ["Si", 0.1665, 0.6663, 0.0569], ["Si", 0.3324, 0.9994, 0.0571], ["Si", 0.1666, 0.1669, 0.0575], ["Si", 0.3334, 0.5004, 0.0572], ["Si", 0.5004, 0.8333, 0.0566], ["Si", 0.5003, 0.3337, 0.057], ["Si", 0.6652, 0.6665, 0.0567], ["Si", 0.8331, 0.9995, 0.0568], ["Si", 0.666, 0.1656, 0.0569], ["Si", 0.8327, 0.4996, 0.0572], ["Si", 0.9997, 0.8331, 0.0573], ["Si", 0.9992, 0.3336, 0.0573], ["C", 0.1667, 0.5, 0.0714], ["C", 0.3333, 0.8333, 0.0714], ["C", 0.1667, 1.0, 0.0714], ["C", 0.3333, 0.3333, 0.0714], ["C", 0.5, 0.6667, 0.0714], ["C", 0.5, 0.1667, 0.0714], ["C", 0.6667, 0.5, 0.0714], ["C", 0.8333, 0.8333, 0.0714], ["C", 0.6667, 1.0, 0.0714], ["C", 0.8333, 0.3333, 0.0714], ["C", 0.0, 0.6667, 0.0714], ["C", 0.0, 0.1667, 0.0714], ["Si", 0.1667, 0.5, 0.1144], ["Si", 0.3333, 0.8333, 0.1144], ["Si", 0.1667, 1.0, 0.1144], ["Si", 0.3333, 0.3333, 0.1144], ["Si", 0.5, 0.6667, 0.1144], ["Si", 0.5, 0.1667, 0.1144], ["Si", 0.6667, 0.5, 0.1144], ["Si", 0.8333, 0.8333, 0.1144], ["Si", 0.6667, 1.0, 0.1144], ["Si", 0.8333, 0.3333, 0.1144], ["Si", 0.0, 0.6667, 0.1144], ["Si", 0.0, 0.1667, 0.1144], ["C", 0.1667, 0.6667, 0.1287], ["C", 0.3333, 0.0, 0.1287], ["C", 0.1667, 0.1667, 0.1287], ["C", 0.3333, 0.5, 0.1287], ["C", 0.5, 0.8333, 0.1287], ["C", 0.5, 0.3333, 0.1287], ["C", 0.6667, 0.6667, 0.1287], ["C", 0.8333, 0.0, 0.1287], ["C", 0.6667, 0.1667, 0.1287], ["C", 0.8333, 0.5, 0.1287], ["C", 0.0, 0.8333, 0.1287], ["C", 0.0, 0.3333, 0.1287], ["Si", 0.1667, 0.6667, 0.1716], ["Si", 0.3333, 0.0, 0.1716], ["Si", 0.1667, 0.1667, 0.1716], ["Si", 0.3333, 0.5, 0.1716], ["Si", 0.5, 0.8333, 0.1716], ["Si", 0.5, 0.3333, 0.1716], ["Si", 0.6667, 0.6667, 0.1716], ["Si", 0.8333, 0.0, 0.1716], ["Si", 0.6667, 0.1667, 0.1716], ["Si", 0.8333, 0.5, 0.1716], ["Si", 0.0, 0.8333, 0.1716], ["Si", 0.0, 0.3333, 0.1716], ["C", 1.0, 0.5, 0.1857], ["C", 0.1667, 0.8333, 0.1857], ["C", 0.0, 0.0, 0.1857], ["C", 0.1667, 0.3333, 0.1857], ["C", 0.3333, 0.6667, 0.1857], ["C", 0.3333, 0.1667, 0.1857], ["C", 0.5, 0.5, 0.1857], ["C", 0.6667, 0.8333, 0.1857], ["C", 0.5, 1.0, 0.1857], ["C", 0.6667, 0.3333, 0.1857], ["C", 0.8333, 0.6667, 0.1857], ["C", 0.8333, 0.1667, 0.1857], ["Si", 1.0, 0.5, 0.2288], ["Si", 0.1667, 0.8333, 0.2288], ["Si", 0.0, 0.0, 0.2288], ["Si", 0.1667, 0.3333, 0.2288], ["Si", 0.3333, 0.6667, 0.2288], ["Si", 0.3333, 0.1667, 0.2288], ["Si", 0.5, 0.5, 0.2288], ["Si", 0.6667, 0.8333, 0.2288], ["Si", 0.5, 1.0, 0.2288], ["Si", 0.6667, 0.3333, 0.2288], ["Si", 0.8333, 0.6667, 0.2288], ["Si", 0.8333, 0.1667, 0.2288], ["C", 0.1667, 0.6667, 0.2431], ["C", 0.3333, 0.0, 0.2431], ["C", 0.1667, 0.1667, 0.2431], ["C", 0.3333, 0.5, 0.2431], ["C", 0.5, 0.8333, 0.2431], ["C", 0.5, 0.3333, 0.2431], ["C", 0.6667, 0.6667, 0.2431], ["C", 0.8333, 0.0, 0.2431], ["C", 0.6667, 0.1667, 0.2431], ["C", 0.8333, 0.5, 0.2431], ["C", 0.0, 0.8333, 0.2431], ["C", 0.0, 0.3333, 0.2431], ["H", 0.1667, 0.6667, 0.2674], ["H", 0.3333, 0.0, 0.2674], ["H", 0.1667, 0.1667, 0.2674], ["H", 0.3333, 0.5, 0.2674], ["H", 0.5, 0.8333, 0.2674], ["H", 0.5, 0.3333, 0.2674], ["H", 0.6667, 0.6667, 0.2674], ["H", 0.8333, 0.0, 0.2674], ["H", 0.6667, 0.1667, 0.2674], ["H", 0.8333, 0.5, 0.2674], ["H", 0.0, 0.8333, 0.2674], ["H", 0.0, 0.3333, 0.2674], ["O", 0.9824, 0.504, 0.9618], ["Lu", 0.5296, 0.6648, 0.9303], ["O", 0.7906, 0.9593, 0.8886], ["Lu", 0.7398, 0.3059, 0.8142], ["N", 0.4688, 0.2627, 0.7192], ["O", 0.471, 0.4825, 0.9616], ["O", 0.8838, 0.8843, 0.7146], ["Lu", 0.0865, 0.9132, 0.6928], ["O", 0.7011, 0.8119, 0.837], ["O", 0.2517, 0.1158, 0.8484], ["Zr", 0.3378, 0.3187, 0.6892], ["O", 0.7361, 0.976, 0.7618], ["O", 0.5666, 0.7056, 0.7231], ["N", 0.6766, 0.8397, 0.9586], ["O", 0.3381, 0.9862, 0.9048], ["O", 0.6529, 0.2743, 0.857], ["O", 0.2649, 0.6409, 0.839], ["Zr", 0.1177, 0.445, 0.8128], ["N", 0.489, 0.4841, 0.663], ["Zr", 0.5565, 0.187, 0.6871], ["Lu", 0.6709, 0.6758, 0.6825], ["Lu", 0.1442, 0.9988, 0.8079], ["O", 0.0005, 0.9932, 0.6575], ["N", 0.516, 0.724, 0.7891], ["O", 0.6913, 0.3519, 0.6582], ["Zr", 0.409, 0.8026, 0.811], ["N", 0.4527, 0.3137, 0.9016], ["Zr", 0.3094, 0.3147, 0.8674], ["Zr", 0.3764, 0.5735, 0.7564], ["O", 0.5826, 0.9851, 0.8297], ["Lu", 0.4996, 0.1747, 0.9327], ["Lu", 0.6144, 0.9932, 0.8795], ["O", 0.8342, 0.1722, 0.6594], ["O", 0.0372, 0.5999, 0.717], ["O", 0.6724, 0.1555, 0.9121], ["Zr", 0.8128, 0.786, 0.8715], ["Lu", 0.1767, 0.5189, 0.6915], ["O", 0.7557, 0.5866, 0.7194], ["O", 0.4593, 0.7993, 0.903], ["O", 0.8454, 0.1712, 0.9627], ["O", 0.0784, 0.7937, 0.7839], ["N", 0.6601, 0.8498, 0.6628], ["Zr", 0.6436, 0.4208, 0.7489], ["O", 0.9728, 0.838, 0.9068], ["O", 0.9984, 0.051, 0.791], ["O", 0.6709, 0.3214, 0.9625], ["Zr", 0.404, 0.0833, 0.7513], ["O", 0.003, 0.4975, 0.6593], ["O", 0.8226, 0.4889, 0.9091], ["O", 0.3601, 0.1681, 0.6602], ["Zr", 0.964, 0.671, 0.9336], ["O", 0.1488, 0.1285, 0.7084], ["Zr", 0.9211, 0.651, 0.8135], ["O", 0.469, 0.9884, 0.9621], ["O", 0.527, 0.4951, 0.7699], ["N", 0.7579, 0.5955, 0.8432], ["O", 0.3361, 0.1767, 0.9631], ["Zr", 0.6502, 0.4356, 0.8787], ["O", 0.4747, 0.4423, 0.8415], ["O", 0.1553, 0.1477, 0.903], ["Lu", 0.8639, 0.0048, 0.9362], ["O", 0.6644, 0.6368, 0.8978], ["Zr", 0.6039, 0.6129, 0.8135], ["O", 0.279, 0.4204, 0.7216], ["O", 0.5613, 0.0476, 0.7192], ["O", 0.0199, 0.0068, 0.9638], ["O", 0.151, 0.3563, 0.8491], ["Zr", 0.8617, 0.512, 0.6893], ["Zr", 0.1664, 0.9808, 0.8854], ["O", 0.8001, 0.4842, 0.7821], ["O", 0.1432, 0.688, 0.9082], ["O", 0.6041, 0.2193, 0.772], ["O", 0.3304, 0.6722, 0.6608], ["Lu", 0.7672, 0.1791, 0.7471], ["O", 0.8819, 0.2392, 0.7957], ["O", 0.7509, 0.3322, 0.7151], ["O", 0.9636, 0.4934, 0.8277], ["O", 0.1632, 0.8329, 0.6591], ["O", 0.4963, 0.0059, 0.6594], ["O", 0.1597, 0.3321, 0.9642], ["O", 0.8482, 0.6627, 0.6598], ["Zr", 0.9716, 0.1368, 0.6846], ["O", 0.2241, 0.3888, 0.782], ["O", 0.9936, 0.3436, 0.9035], ["O", 0.3412, 0.6723, 0.9615], ["Lu", 0.1246, 0.2024, 0.754], ["O", 0.3635, 0.9089, 0.7783], ["Zr", 0.2891, 0.3087, 0.9358], ["Zr", 0.1767, 0.7388, 0.7502], ["Lu", 0.4929, 0.8437, 0.6918], ["O", 0.2756, 0.1363, 0.7724], ["O", 0.3179, 0.691, 0.7252], ["Lu", 0.7917, 0.0047, 0.8083], ["O", 0.0228, 0.8485, 0.8465], ["O", 0.2439, 0.9192, 0.7248], ["O", 0.3131, 0.4657, 0.9034], ["O", 0.9625, 0.2252, 0.7247], ["O", 0.1536, 0.8132, 0.9619], ["O", 0.83, 0.6656, 0.9642], ["O", 0.7944, 0.7285, 0.7869], ["Lu", 0.1679, 0.524, 0.884], ["Zr", 0.7471, 0.803, 0.7488], ["N", 0.1514, 0.3173, 0.6637], ["Zr", 0.8505, 0.3241, 0.9317], ["Zr", 0.3248, 0.8178, 0.9334], ["O", 0.2199, 0.6196, 0.7806]]}, "structure_after_r2scan": {"lattice_angstrom": [[9.228, 5.328, 0.0], [-9.228, 5.328, 0.0], [0.0, 0.0, 44.027]], "sites_fractional": [["Si", 0.0025, 0.4996, 0.6215], ["Si", 0.1668, 0.8325, 0.6229], ["Si", 0.9997, 0.9992, 0.6205], ["Si", 0.1653, 0.3324, 0.6238], ["Si", 0.3337, 0.6677, 0.6229], ["Si", 0.3374, 0.1653, 0.6225], ["Si", 0.4972, 0.4972, 0.6243], ["Si", 0.6666, 0.8397, 0.6246], ["Si", 0.4984, 0.9996, 0.6215], ["Si", 0.6706, 0.3373, 0.6204], ["Si", 0.8375, 0.6671, 0.6215], ["Si", 0.8321, 0.1674, 0.622], ["C", 0.1674, 0.6666, 0.6083], ["C", 0.3326, 0.999, 0.6079], ["C", 0.1699, 0.1676, 0.6088], ["C", 0.3324, 0.4998, 0.6092], ["C", 0.499, 0.8337, 0.6083], ["C", 0.5015, 0.3338, 0.6082], ["C", 0.6675, 0.6675, 0.6101], ["C", 0.8337, 0.0018, 0.6079], ["C", 0.666, 0.1674, 0.608], ["C", 0.8371, 0.5016, 0.6074], ["C", 0.0009, 0.8332, 0.6076], ["C", 0.0003, 0.333, 0.6081], ["Si", 0.167, 0.6667, 0.5654], ["Si", 0.3329, 0.9996, 0.5652], ["Si", 0.1677, 0.1673, 0.5655], ["Si", 0.3329, 0.4998, 0.5659], ["Si", 0.4996, 0.8331, 0.5655], ["Si", 0.4999, 0.3334, 0.5653], ["Si", 0.6665, 0.667, 0.5662], ["Si", 0.8328, 1.0, 0.5653], ["Si", 0.6664, 0.1664, 0.565], ["Si", 0.8341, 0.5004, 0.5647], ["Si", 1.0, 0.8331, 0.565], ["Si", 0.0005, 0.3332, 0.5653], ["C", 0.1667, 0.5, 0.5511], ["C", 0.3333, 0.8333, 0.5511], ["C", 0.1667, 1.0, 0.5511], ["C", 0.3333, 0.3333, 0.5511], ["C", 0.5, 0.6667, 0.5511], ["C", 0.5, 0.1667, 0.5511], ["C", 0.6667, 0.5, 0.5511], ["C", 0.8333, 0.8333, 0.5511], ["C", 0.6667, 1.0, 0.5511], ["C", 0.8333, 0.3333, 0.5511], ["C", 0.0, 0.6667, 0.5511], ["C", 0.0, 0.1667, 0.5511], ["Si", 0.1667, 0.5, 0.5081], ["Si", 0.3333, 0.8333, 0.5081], ["Si", 0.1667, 1.0, 0.5081], ["Si", 0.3333, 0.3333, 0.5081], ["Si", 0.5, 0.6667, 0.5081], ["Si", 0.5, 0.1667, 0.5081], ["Si", 0.6667, 0.5, 0.5081], ["Si", 0.8333, 0.8333, 0.5081], ["Si", 0.6667, 1.0, 0.5081], ["Si", 0.8333, 0.3333, 0.5081], ["Si", 0.0, 0.6667, 0.5081], ["Si", 0.0, 0.1667, 0.5081], ["C", 0.1667, 0.6667, 0.4937], ["C", 0.3333, 0.0, 0.4937], ["C", 0.1667, 0.1667, 0.4937], ["C", 0.3333, 0.5, 0.4937], ["C", 0.5, 0.8333, 0.4937], ["C", 0.5, 0.3333, 0.4937], ["C", 0.6667, 0.6667, 0.4937], ["C", 0.8333, 0.0, 0.4937], ["C", 0.6667, 0.1667, 0.4937], ["C", 0.8333, 0.5, 0.4937], ["C", 0.0, 0.8333, 0.4937], ["C", 0.0, 0.3333, 0.4937], ["Si", 0.1667, 0.6667, 0.4509], ["Si", 0.3333, 0.0, 0.4509], ["Si", 0.1667, 0.1667, 0.4509], ["Si", 0.3333, 0.5, 0.4509], ["Si", 0.5, 0.8333, 0.4509], ["Si", 0.5, 0.3333, 0.4509], ["Si", 0.6667, 0.6667, 0.4509], ["Si", 0.8333, 0.0, 0.4509], ["Si", 0.6667, 0.1667, 0.4509], ["Si", 0.8333, 0.5, 0.4509], ["Si", 0.0, 0.8333, 0.4509], ["Si", 0.0, 0.3333, 0.4509], ["C", 1.0, 0.5, 0.4367], ["C", 0.1667, 0.8333, 0.4367], ["C", 0.0, 0.0, 0.4367], ["C", 0.1667, 0.3333, 0.4367], ["C", 0.3333, 0.6667, 0.4367], ["C", 0.3333, 0.1667, 0.4367], ["C", 0.5, 0.5, 0.4367], ["C", 0.6667, 0.8333, 0.4367], ["C", 0.5, 1.0, 0.4367], ["C", 0.6667, 0.3333, 0.4367], ["C", 0.8333, 0.6667, 0.4367], ["C", 0.8333, 0.1667, 0.4367], ["Si", 1.0, 0.5, 0.3937], ["Si", 0.1667, 0.8333, 0.3937], ["Si", 0.0, 0.0, 0.3937], ["Si", 0.1667, 0.3333, 0.3937], ["Si", 0.3333, 0.6667, 0.3937], ["Si", 0.3333, 0.1667, 0.3937], ["Si", 0.5, 0.5, 0.3937], ["Si", 0.6667, 0.8333, 0.3937], ["Si", 0.5, 1.0, 0.3937], ["Si", 0.6667, 0.3333, 0.3937], ["Si", 0.8333, 0.6667, 0.3937], ["Si", 0.8333, 0.1667, 0.3937], ["C", 0.1667, 0.6667, 0.3794], ["C", 0.3333, 0.0, 0.3794], ["C", 0.1667, 0.1667, 0.3794], ["C", 0.3333, 0.5, 0.3794], ["C", 0.5, 0.8333, 0.3794], ["C", 0.5, 0.3333, 0.3794], ["C", 0.6667, 0.6667, 0.3794], ["C", 0.8333, 0.0, 0.3794], ["C", 0.6667, 0.1667, 0.3794], ["C", 0.8333, 0.5, 0.3794], ["C", 0.0, 0.8333, 0.3794], ["C", 0.0, 0.3333, 0.3794], ["H", 0.1667, 0.6667, 0.3551], ["H", 0.3333, 0.0, 0.3551], ["H", 0.1667, 0.1667, 0.3551], ["H", 0.3333, 0.5, 0.3551], ["H", 0.5, 0.8333, 0.3551], ["H", 0.5, 0.3333, 0.3551], ["H", 0.6667, 0.6667, 0.3551], ["H", 0.8333, 0.0, 0.3551], ["H", 0.6667, 0.1667, 0.3551], ["H", 0.8333, 0.5, 0.3551], ["H", 0.0, 0.8333, 0.3551], ["H", 0.0, 0.3333, 0.3551], ["Si", 0.997, 0.5006, 0.9999], ["Si", 0.1628, 0.8302, 0.0001], ["Si", 0.0042, 0.0007, 0.0004], ["Si", 0.1635, 0.333, 0.0015], ["Si", 0.3346, 0.6658, 0.9998], ["Si", 0.3326, 0.1669, 0.0008], ["Si", 0.4959, 0.4967, 0.9997], ["Si", 0.6689, 0.8348, 0.9974], ["Si", 0.4959, 0.9968, 1.0], ["Si", 0.6679, 0.3319, 0.9997], ["Si", 0.8295, 0.6656, 0.0013], ["Si", 0.8342, 0.1655, 0.0008], ["C", 0.1666, 0.6652, 0.0136], ["C", 0.3299, 0.9983, 0.0139], ["C", 0.168, 0.1682, 0.0151], ["C", 0.3319, 0.4996, 0.0144], ["C", 0.5003, 0.8331, 0.0136], ["C", 0.501, 0.3328, 0.0139], ["C", 0.6624, 0.6649, 0.0136], ["C", 0.8351, 0.9998, 0.0141], ["C", 0.6649, 0.1635, 0.0137], ["C", 0.8315, 0.4991, 0.0146], ["C", 0.9989, 0.8317, 0.0147], ["C", 0.9978, 0.3347, 0.0145], ["Si", 0.1666, 0.6662, 0.0569], ["Si", 0.3323, 0.9995, 0.0571], ["Si", 0.1669, 0.1668, 0.0575], ["Si", 0.3334, 0.5003, 0.0572], ["Si", 0.5005, 0.8333, 0.0566], ["Si", 0.5005, 0.3337, 0.057], ["Si", 0.6654, 0.6663, 0.0567], ["Si", 0.8333, 0.9996, 0.0568], ["Si", 0.6661, 0.1656, 0.0569], ["Si", 0.8328, 0.4995, 0.0572], ["Si", 1.0, 0.8331, 0.0573], ["Si", 0.9995, 0.3338, 0.0573], ["C", 0.1667, 0.5, 0.0714], ["C", 0.3333, 0.8333, 0.0714], ["C", 0.1667, 1.0, 0.0714], ["C", 0.3333, 0.3333, 0.0714], ["C", 0.5, 0.6667, 0.0714], ["C", 0.5, 0.1667, 0.0714], ["C", 0.6667, 0.5, 0.0714], ["C", 0.8333, 0.8333, 0.0714], ["C", 0.6667, 1.0, 0.0714], ["C", 0.8333, 0.3333, 0.0714], ["C", 0.0, 0.6667, 0.0714], ["C", 0.0, 0.1667, 0.0714], ["Si", 0.1667, 0.5, 0.1144], ["Si", 0.3333, 0.8333, 0.1144], ["Si", 0.1667, 1.0, 0.1144], ["Si", 0.3333, 0.3333, 0.1144], ["Si", 0.5, 0.6667, 0.1144], ["Si", 0.5, 0.1667, 0.1144], ["Si", 0.6667, 0.5, 0.1144], ["Si", 0.8333, 0.8333, 0.1144], ["Si", 0.6667, 1.0, 0.1144], ["Si", 0.8333, 0.3333, 0.1144], ["Si", 0.0, 0.6667, 0.1144], ["Si", 0.0, 0.1667, 0.1144], ["C", 0.1667, 0.6667, 0.1287], ["C", 0.3333, 0.0, 0.1287], ["C", 0.1667, 0.1667, 0.1287], ["C", 0.3333, 0.5, 0.1287], ["C", 0.5, 0.8333, 0.1287], ["C", 0.5, 0.3333, 0.1287], ["C", 0.6667, 0.6667, 0.1287], ["C", 0.8333, 0.0, 0.1287], ["C", 0.6667, 0.1667, 0.1287], ["C", 0.8333, 0.5, 0.1287], ["C", 0.0, 0.8333, 0.1287], ["C", 0.0, 0.3333, 0.1287], ["Si", 0.1667, 0.6667, 0.1716], ["Si", 0.3333, 0.0, 0.1716], ["Si", 0.1667, 0.1667, 0.1716], ["Si", 0.3333, 0.5, 0.1716], ["Si", 0.5, 0.8333, 0.1716], ["Si", 0.5, 0.3333, 0.1716], ["Si", 0.6667, 0.6667, 0.1716], ["Si", 0.8333, 0.0, 0.1716], ["Si", 0.6667, 0.1667, 0.1716], ["Si", 0.8333, 0.5, 0.1716], ["Si", 0.0, 0.8333, 0.1716], ["Si", 0.0, 0.3333, 0.1716], ["C", 1.0, 0.5, 0.1857], ["C", 0.1667, 0.8333, 0.1857], ["C", 0.0, 0.0, 0.1857], ["C", 0.1667, 0.3333, 0.1857], ["C", 0.3333, 0.6667, 0.1857], ["C", 0.3333, 0.1667, 0.1857], ["C", 0.5, 0.5, 0.1857], ["C", 0.6667, 0.8333, 0.1857], ["C", 0.5, 1.0, 0.1857], ["C", 0.6667, 0.3333, 0.1857], ["C", 0.8333, 0.6667, 0.1857], ["C", 0.8333, 0.1667, 0.1857], ["Si", 1.0, 0.5, 0.2288], ["Si", 0.1667, 0.8333, 0.2288], ["Si", 0.0, 0.0, 0.2288], ["Si", 0.1667, 0.3333, 0.2288], ["Si", 0.3333, 0.6667, 0.2288], ["Si", 0.3333, 0.1667, 0.2288], ["Si", 0.5, 0.5, 0.2288], ["Si", 0.6667, 0.8333, 0.2288], ["Si", 0.5, 1.0, 0.2288], ["Si", 0.6667, 0.3333, 0.2288], ["Si", 0.8333, 0.6667, 0.2288], ["Si", 0.8333, 0.1667, 0.2288], ["C", 0.1667, 0.6667, 0.2431], ["C", 0.3333, 0.0, 0.2431], ["C", 0.1667, 0.1667, 0.2431], ["C", 0.3333, 0.5, 0.2431], ["C", 0.5, 0.8333, 0.2431], ["C", 0.5, 0.3333, 0.2431], ["C", 0.6667, 0.6667, 0.2431], ["C", 0.8333, 0.0, 0.2431], ["C", 0.6667, 0.1667, 0.2431], ["C", 0.8333, 0.5, 0.2431], ["C", 0.0, 0.8333, 0.2431], ["C", 0.0, 0.3333, 0.2431], ["H", 0.1667, 0.6667, 0.2674], ["H", 0.3333, 0.0, 0.2674], ["H", 0.1667, 0.1667, 0.2674], ["H", 0.3333, 0.5, 0.2674], ["H", 0.5, 0.8333, 0.2674], ["H", 0.5, 0.3333, 0.2674], ["H", 0.6667, 0.6667, 0.2674], ["H", 0.8333, 0.0, 0.2674], ["H", 0.6667, 0.1667, 0.2674], ["H", 0.8333, 0.5, 0.2674], ["H", 0.0, 0.8333, 0.2674], ["H", 0.0, 0.3333, 0.2674], ["O", 0.9844, 0.5037, 0.9621], ["Lu", 0.5338, 0.6644, 0.9309], ["O", 0.803, 0.9678, 0.8895], ["Lu", 0.733, 0.2892, 0.8134], ["N", 0.464, 0.2612, 0.7192], ["O", 0.4728, 0.4828, 0.962], ["O", 0.8839, 0.8573, 0.7141], ["Lu", 0.0877, 0.9195, 0.6923], ["O", 0.68, 0.8082, 0.841], ["O", 0.2616, 0.1158, 0.8482], ["Zr", 0.3369, 0.3221, 0.6896], ["O", 0.7565, 0.9678, 0.7557], ["O", 0.5625, 0.7058, 0.7214], ["N", 0.6775, 0.8402, 0.9591], ["O", 0.3426, 0.9868, 0.905], ["O", 0.6661, 0.2851, 0.8572], ["O", 0.275, 0.6569, 0.8403], ["Zr", 0.1432, 0.4703, 0.8148], ["N", 0.4868, 0.483, 0.663], ["Zr", 0.5522, 0.1846, 0.687], ["Lu", 0.6715, 0.6757, 0.6816], ["Lu", 0.1517, 0.9966, 0.8075], ["O", 0.9989, 0.9986, 0.6578], ["N", 0.5265, 0.7431, 0.7887], ["O", 0.6881, 0.3498, 0.6584], ["Zr", 0.4173, 0.8188, 0.8114], ["N", 0.4617, 0.3177, 0.9016], ["Zr", 0.3182, 0.314, 0.8675], ["Zr", 0.3836, 0.5869, 0.7557], ["O", 0.5937, 0.0022, 0.8288], ["Lu", 0.505, 0.1756, 0.9324], ["Lu", 0.6231, 0.9908, 0.8791], ["O", 0.8334, 0.172, 0.6593], ["O", 0.0306, 0.5918, 0.7183], ["O", 0.678, 0.1529, 0.9121], ["Zr", 0.818, 0.7923, 0.8723], ["Lu", 0.1751, 0.521, 0.6919], ["O", 0.7474, 0.5781, 0.7196], ["O", 0.4644, 0.7994, 0.9035], ["O", 0.8478, 0.1741, 0.9632], ["O", 0.0633, 0.7838, 0.7826], ["N", 0.6602, 0.8494, 0.6627], ["Zr", 0.6366, 0.4137, 0.7491], ["O", 0.9804, 0.8401, 0.9067], ["O", 0.0111, 0.0652, 0.7949], ["O", 0.6738, 0.3213, 0.9625], ["Zr", 0.3971, 0.0826, 0.7512], ["O", 0.0013, 0.4971, 0.6596], ["O", 0.8278, 0.4893, 0.9096], ["O", 0.3551, 0.1667, 0.6606], ["Zr", 0.9684, 0.6732, 0.9339], ["O", 0.143, 0.1318, 0.7097], ["Zr", 0.9192, 0.6473, 0.8146], ["O", 0.4719, 0.9903, 0.9624], ["O", 0.5451, 0.5235, 0.7678], ["N", 0.7614, 0.6061, 0.8446], ["O", 0.3403, 0.1774, 0.9629], ["Zr", 0.6583, 0.4415, 0.8791], ["O", 0.4791, 0.4449, 0.8409], ["O", 0.1651, 0.1512, 0.9025], ["Lu", 0.8629, 0.0069, 0.9374], ["O", 0.6778, 0.6447, 0.8998], ["Zr", 0.6079, 0.6213, 0.8148], ["O", 0.2827, 0.4273, 0.7218], ["O", 0.5503, 0.0415, 0.7192], ["O", 0.0211, 0.0079, 0.9639], ["O", 0.1682, 0.372, 0.8502], ["Zr", 0.8577, 0.5079, 0.6894], ["Zr", 0.172, 0.981, 0.8853], ["O", 0.7729, 0.4829, 0.7863], ["O", 0.1481, 0.6886, 0.9089], ["O", 0.5998, 0.2153, 0.7709], ["O", 0.3286, 0.6711, 0.6607], ["Lu", 0.7618, 0.1665, 0.746], ["O", 0.8549, 0.2096, 0.7915], ["O", 0.7446, 0.3274, 0.7152], ["O", 0.965, 0.4853, 0.8243], ["O", 0.1616, 0.8315, 0.6594], ["O", 0.4966, 0.0064, 0.6591], ["O", 0.1617, 0.3315, 0.9644], ["O", 0.8466, 0.6585, 0.6597], ["Zr", 0.9773, 0.1488, 0.6845], ["O", 0.2311, 0.4024, 0.7821], ["O", 0.0052, 0.3483, 0.905], ["O", 0.3434, 0.6725, 0.9618], ["Lu", 0.1196, 0.2089, 0.7562], ["O", 0.3488, 0.9222, 0.7828], ["Zr", 0.2909, 0.3087, 0.9365], ["Zr", 0.1691, 0.7366, 0.7502], ["Lu", 0.4919, 0.8423, 0.6911], ["O", 0.2756, 0.1454, 0.7718], ["O", 0.3157, 0.6963, 0.7249], ["Lu", 0.7852, 0.9813, 0.8042], ["O", 0.0284, 0.8486, 0.8464], ["O", 0.2368, 0.9169, 0.7255], ["O", 0.3253, 0.4695, 0.9048], ["O", 0.9667, 0.2409, 0.724], ["O", 0.157, 0.8139, 0.9622], ["O", 0.8335, 0.6653, 0.9643], ["O", 0.8025, 0.7572, 0.791], ["Lu", 0.1819, 0.5283, 0.8862], ["Zr", 0.744, 0.7785, 0.7476], ["N", 0.1537, 0.3226, 0.6636], ["Zr", 0.8552, 0.3261, 0.9318], ["Zr", 0.3299, 0.8196, 0.934], ["O", 0.2352, 0.638, 0.7811]]}, "definitions": "The barrier for holes is the channel's valence edge less the insulator's, and that for electrons is the insulator's conduction edge less the channel's. By our own rule, the glass's valence edge passes over one filled level for every 20 anions, which in oxides usually puts it 0.2 to 0.7 eV under the highest, and with nitrogen can put it further. Its conduction edge passes over up to as many empty levels that are spread over fewer than ten atoms.", "run_times": ["r²SCAN and HSE06 on the channel's crystal (8 atoms): 8 s on 16 vCPUs (Intel Xeon).", "melt, quench and vibrations of the glass with PET-MAD, 6 runs (95 atoms): 1,114 to 2,303 s each on 4 vCPUs (AMD EPYC, Intel Xeon).", "r²SCAN relaxation of the glass in the DFT code, 6 runs (95 atoms): 210 to 683 s each on 16 vCPUs (Intel Xeon).", "levels of the glass in the DFT code, once with HSE06 and twice with dielectric-dependent PBE0, 6 runs (95 atoms): 514 to 1,696 s each on 16 vCPUs (Intel Xeon).", "melt and quench of the insulator on the channel with PET-MAD, 10 runs (274 atoms): 1,261 to 1,899 s each on 16 vCPUs (AMD EPYC).", "r²SCAN relaxation of the stack in the DFT code, 10 runs (370 atoms): 257 to 651 s each on 16 vCPUs (Intel Xeon)."]}